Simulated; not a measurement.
{"formula": "Zr2Ti5Ni2Zn", "space_group": "P4/mbm", "property": "orbital make-up of the electronic states", "method": {"name": "r²SCAN, with Löwdin's projections of the states", "program": "our DFT code", "known_error": "In our tests on 61 crystals, our DFT code and VASP agreed within 0.05 eV on a centre and 1 point on a share nine times in ten, but another choice of orbitals often changes a share by 10 to 60% of itself, and typically moves a centre by 0.1 eV, or by 0.3 for an early metal's d and 0.7 for a metal's p."}, "notes": ["Our DFT code projects the states on free atoms' orbitals, made orthogonal by Löwdin's method, and our own script averages over energy, so counts and shares are approximate.", "A shell's centre is the mean energy of the middle 80% of its filled states, over all its element's atoms, and its marks are the means around their 10% and 90% points. Its count includes its share of the bonds, so a formally empty shell has one too.", "In our tests against measurement (in arXiv:1505.05245 and arXiv:2007.11150), r²SCAN put the d states of Zn and Cd 1.6 to 3.2 eV too high.", "Energies are from the Fermi level, and states are counted down to −12 eV, or −17 for Zr 4d, Ti 3d and Zn 3d. A shell may have gaps between its marks, so its centre is a mean and needn't be a level. Weight in a distant band can pull a mark far out, and the centre too.", "Densities of states are of both spins, and are converged to about 5%, except beside narrow peaks and in dips. Those at the Fermi level are averaged over about 0.1 eV, so beside a steep edge they take in its tail.", "The rest of the states lies in shells that aren't named, such as most elements' outer s, or in no orbital, as between the atoms. Most metals' empty p shells aren't projected on, so their neighbours' counts and shares take in part of that weight."], "structure": {"cell": {"a": 10.376, "c": 3.129}, "sites": [["Zr", "4g", 0.177, 0.677, 0], ["Ti", "2c", 0, 0.5, 0.5], ["Ti", "8j", 0.0587, 0.2036, 0.5], ["Ni", "4g", 0.3736, 0.8736, 0], ["Zn", "2a", 0, 0, 0]], "relaxed_in": "r²SCAN", "starting_structure": "a calculated one from the Alexandria database"}, "values": {"filled_shells": {"Zr 4d": {"electrons_per_atom": 3.2, "centre_eV": -1.47, "lower_mark_eV": -3.5, "upper_mark_eV": -0.3}, "Ti 3d": {"electrons_per_atom": 2.9, "centre_eV": -1.55, "lower_mark_eV": -3.6, "upper_mark_eV": -0.3}, "Ni 3d": {"electrons_per_atom": 8.7, "centre_eV": -2.95, "lower_mark_eV": -3.5, "upper_mark_eV": -1.9}, "Zn 3d": {"electrons_per_atom": 9.9, "centre_eV": -7.28, "lower_mark_eV": -7.4, "upper_mark_eV": -7.2}}, "states_at_the_fermi_level_per_eV_per_atom": 0.98, "mean_states_per_eV_per_atom_in_ranges_from_the_fermi_level": {"−1.5 to 0 eV": 1.04, "−0.3 to 0 eV": 1.06, "0 to 0.3 eV": 0.9, "0 to 1.5 eV": 1.32}, "shares_at_the_fermi_level_percent": {"Ti 3d": 52, "Zr 4d": 22, "Ni 3d": 6, "the rest": 20}, "states_at_the_fermi_level_per_eV_per_atom_of_its_element": {"Zr 4d": 1.08, "Ti 3d": 1.02, "Ni 3d": 0.29, "Zn 3d": 0.014}}, "ground_state": {"method": "r²SCAN", "program": "our DFT code", "energy_above_hull_meV_per_atom": 39, "magnetic_order": "none"}, "notes_on_the_results": {"notes": ["Within 1.5 eV of the Fermi level the density of states, per eV and atom and averaged over about 0.1 eV, is highest (1.97) at +0.95 eV. Within 1.5 eV of the Fermi level it is lowest (0.73) at the lower end of that range."]}, "run_times": {"this_property": ["Our DFT code, r²SCAN single point with density of states (20 atoms, 176 k-points, 1,029-point k-mesh for the density of states): 1.9 min on 16 vCPUs (Intel Xeon)."]}}